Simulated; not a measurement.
{"property": "capture of carriers at a defect's level", "host": "bixbyite In₂O₃", "formula": "In2O3", "space_group": "Ia-3", "defect": "Ti on a site of In next to a vacancy of In", "symbol": "Ti_In–v_In", "level": "(-1/-2)", "lies_on": "site 1 of In's 2 kinds (6 O at a mean 2.18 Å in the crystal) and site 2 of In's 2 kinds (6 O at a mean 2.19 Å in the crystal)", "series": ["Capture at the levels of Ti_In–v_In in bixbyite In₂O₃", "Capture at the (-1/-2) level of Ti_In in bixbyite In₂O₃, alone and with a neighbouring defect", "Capture at the (-1/-2) level of v_In in bixbyite In₂O₃, alone and with a neighbouring defect"], "method": "Every value is calculated by DFT, and not measured, in our plane-wave PAW DFT code. Each is under its method's name: the screened hybrid HSE06; DD-r²SCAN, which is r²SCAN with a share of 1/ε∞ = 0.232 of unscreened exact exchange; the middle-range hybrid HISS; or plain r²SCAN, whose gap is too narrow. The cell has 160 sites, on r²SCAN's lattice, with one mean-value k-point and smooth cutoffs centred on 510 eV (HSE06 and HISS) and 540 eV (DD-r²SCAN and r²SCAN). Each charge's start came from a search of many sites, shapes and spins in r²SCAN and HSE06, on an earlier build. HSE06 relaxed those starts. To find two states that a downhill path joins, one charge's structure is then given the other charge and relaxed. Each method relaxed both states at those spins, and followed each along the line through the minima, with closed shells kept unpolarised. Lower electronic states were searched for at both minima's structures, and not at the other points. The points take a looser SCF tolerance than the default, which moved a test's energy by under 0.2 meV. Where the carrier leaves its orbital on the defect, the difference of the two curves is extended as a straight line. Levels have Kumagai and Oba's correction (Phys. Rev. B 89, 195205), and count from that method's own band edges. The ions beyond the cell are added, as a second vibration that a point charge displaces, to the relaxation energies, Huang–Rhys factors, light, barriers and cross-sections. Cross-sections follow Alkauskas, Yan and Van de Walle (Phys. Rev. B 90, 075202), on each method's anharmonic curves. All take HSE06's electron–phonon coupling with the bands within 26 meV of the edge, uncorrected for the cell's charge, and a point charge's Sommerfeld factor at HSE06's harmonic mean mass. That analysis is by our own code. There is no spin–orbit coupling, dispersion term, vibrational entropy or narrowing of the gap by vibrations.", "lab_check": {"result": "This kind missed most of the marks that were set before it was compared with measurements. Only its levels passed. The figures are HSE06's, mostly for Si, Ge and GaN, and no gate oxide or silicon nitride was checked.", "levels": "Passed in HSE06 and DD-r²SCAN, and missed in the other two. 55 of 57 were found, and missed by 0.13 eV on average (10% of the gap), and by up to 0.67. DD-r²SCAN's missed by 0.13, HISS's by 0.18 and r²SCAN's by 0.28. Differences within a host missed by 0.14 eV, which is 90% of their mean size, though those over 0.2 eV had the right sign in 93% of pairs. The only three in oxides (Ga₂O₃ and ZnO) were all about 0.4 eV too shallow (34 to 71% of their depth). HSE06's gaps of GaN and AlN are 8% too narrow, and the other hybrids' 5 to 16% too wide. Oxides' gaps may be further off.", "relaxation_energies": "Missed. 20 were too large by 0.17 eV on average (53% of the measured mean), as an offset and not a factor, and the other hybrids' were larger still. In GaN about 0.07 eV of that comes from how the measured ones are defined. Changes within a host were good to 28%, and those over 0.1 eV had the right sign in 96% of pairs. Ten phonon energies were 37% too low, largely as they leave out the ions beyond the cell.", "light": "Missed. All 16 energies were too low, by 0.45 eV on average (17%; DD-r²SCAN's missed by 12% and HISS's by 11%) and by up to 1.3 in ZnO, though changes over 0.2 eV within a host all had the right sign. Ten widths in GaN were within 11% on average, but their order was unreliable.", "cross_sections": "Missed badly. 30 of 44 got a value. The 16 that release under three times their relaxation energy were off by a median factor of 10, and by up to 10⁵. The other 14 were off by a median factor of about 6,000, and by up to 10¹⁰ or more, nearly all too low, as were all 7 at attractive centres.", "barriers": "Missed. The cross-sections' own had a value for only 11, which missed by 0.02 eV on average, or as much as their size. Of the 16 classical barriers on the curves, 8 were under 0.1 eV, and the rest were 0.12 to 2.3 eV. So a high barrier or a small cross-section here doesn't show that the real capture is slow."}, "known_error": "A random sample, of 69 levels of 25 defects, was repeated in HSE06 in a cell about twice as large, at one k-point. In gaps over 2 eV the levels moved by 0.3% of the gap on average, the relaxation energies by 1.5% of their mean and the barriers by 5% of theirs. In narrower gaps those were 1.3%, 7% and 27%, the last mostly in a few cases. Cross-sections typically moved under twofold, but at worst by over 10⁵ (in Ge). By the later, fuller set of those repeats, about one in nine distances between the minima, and one in seven Huang–Rhys factors, moved by 10% or more. Searching 26 crossings in all coordinates changed their barriers by about 20% of their mean, and lowered 5 by over 0.1 eV. In a small cell, VASP's HSE06 repeated 172 sums of the two relaxation energies to 0.3% of their mean in the wider gaps, and to 0.5% in the narrower. In one more it ended in another electronic state, and was 55% higher. A barrier that rests on an extended curve is rough. Searching 61 defects again, with three times the random moves, found a lower state at 7 of their 183 stable charges (4%).", "definitions": "Q is the mass-weighted distance along the straight line from the higher charge's minimum (x = 0) to the lower's (x = 1). A charge's relaxation energy is its energy at the other's structure above its own minimum. Its phonon energy is from the cell's curvature along Q about that minimum, and its Huang–Rhys factor counts the phonons in its relaxation. A barrier on the curves is the least classical energy at which the two states meet, with the carrier at its band's edge. Tunnelling or a crossing off the line can make a real activation energy far lower, and a repulsive centre's field adds to it. Marcus's is (released − λ)²/4λ, for the mean relaxation energy λ, where the two are within twofold. A capture is inverted if it releases more than the final charge's relaxation energy. Light's energies are vertical ones, between the level and that band's edge. They're given where they lie in the gap and both charges keep the carrier on the defect, and don't show that it glows. A width is at half height, for a Gaussian. It takes one vibration along the line for all those in the cell, and so is narrower than they would give wherever soft and stiff ones both take part. A cross-section is for direct capture by many phonons alone, into one final structure, and is the coefficient over √(3kT/m), with the density-of-states mass. It leaves out capture through excited or hydrogen-like states, other vibrations, Auger capture and light, so a real one can be far larger. The carrier is taken to be in its band, though many oxides trap holes by themselves. A host's atom between the sites, with an empty site beside it, has sometimes just swung aside by about 1 Å, with its bonds whole. A small v is a vacancy.", "notes_with_values_in_HSE06_unless_they_name_another_method": ["In this host HSE06 traps a hole with no defect, about 0.12 eV from its band's edge. So a defect binds one only by as much as its level is deeper than that.", "Some of these results are doubtful; see the notes after them."], "band_gap_eV": {"HSE06": 2.6, "DD-r²SCAN": 3.52, "HISS": 3.55, "r²SCAN": 1.67}, "level_above_valence_band_eV": {"HSE06": 1.46, "DD-r²SCAN": 2.04, "HISS": 1.99, "r²SCAN": 0.82}, "distance_between_the_minima_u½Å": {"HSE06": 2.89, "DD-r²SCAN": 2.98, "HISS": 3.08, "r²SCAN": 2.3}, "longest_move_of_an_atom_Å": {"HSE06": 0.17, "DD-r²SCAN": 0.17, "HISS": 0.17, "r²SCAN": 0.15}, "part_of_each_relaxation_energy_from_ions_beyond_the_cell_eV": 0.22, "states": [{"charge": -1, "net_spin_μB": 1, "structure_in_HSE06": "One Ti lies on a 6-fold site of In, with 6 O at 1.80 to 2.23 Å. A 6-fold site of In is empty, 3.30 Å from the Ti.", "relaxation_energy_eV": {"HSE06": 0.91, "DD-r²SCAN": 1.11, "HISS": 1.24, "r²SCAN": 0.41}, "phonon_energy_meV": {"HSE06": 28, "DD-r²SCAN": 29, "HISS": 29, "r²SCAN": 22}, "Huang_Rhys_factor": {"HSE06": 28.0, "DD-r²SCAN": 34.0, "HISS": 38.0, "r²SCAN": 12.0}}, {"charge": -2, "net_spin_μB": 0, "structure_in_HSE06": "One Ti lies on a 6-fold site of In, with 6 O at 1.79 to 2.24 Å. A 6-fold site of In is empty, 3.31 Å from the Ti.", "relaxation_energy_eV": {"HSE06": 1.15, "DD-r²SCAN": 1.23, "HISS": 1.32, "r²SCAN": 0.81}, "phonon_energy_meV": {"HSE06": 32, "DD-r²SCAN": 33, "HISS": 33, "r²SCAN": 31}, "Huang_Rhys_factor": {"HSE06": 32.0, "DD-r²SCAN": 34.0, "HISS": 36.0, "r²SCAN": 22.0}}], "electron_capture": {"reaction": "Ti_In–v_In(-1) + e⁻ → Ti_In–v_In(-2)", "centre": "repulsive", "energy_released_eV": {"HSE06": 1.14, "DD-r²SCAN": 1.48, "HISS": 1.55, "r²SCAN": 0.85}, "barrier_on_the_curves_eV": {"HSE06": 0.0, "DD-r²SCAN": 0.01, "HISS": 0.01, "r²SCAN": 0.0}, "Marcus's_barrier_eV": {"HSE06": 0.0, "DD-r²SCAN": 0.02, "HISS": 0.01, "r²SCAN": 0.02}, "emitted_light_eV": {"DD-r²SCAN": 0.26, "HISS": 0.23}, "absorbed_light_that_frees_the_carrier_eV": {"HSE06": 2.06, "DD-r²SCAN": 2.59, "HISS": 2.79, "r²SCAN": 1.26}, "doubts_on_the_cross_section": "The coupling was taken at a minimum beyond the stretch over which the curves follow one orbital, so it may be another orbital's. The coupling is that of one of several orbitals of nearly the same energy, so the carrier's own may differ.", "direct_multiphonon_cross_section_at_300_K_cm²": {"HSE06": 2.1e-17, "DD-r²SCAN": 1.7e-17, "HISS": 1.8e-17, "r²SCAN": 1.3e-17}, "its_range_among_the_hybrids_in_decades": 0.1, "in_HSE06": {"coupling_eV_per_u½Å": 0.0077, "coupling_taken_at": "Ti_In–v_In(-2)", "Sommerfeld_factor_at_300_K": 0.035, "coefficient_at_300_K_cm³_per_s": 5.2e-10, "cross_section_cm²": {"150 K": 1e-17, "450 K": 2.6e-17}, "its_activation_energy_near_300_K_eV": 0.02}}, "hole_capture": {"reaction": "Ti_In–v_In(-2) + h⁺ → Ti_In–v_In(-1)", "centre": "attractive", "energy_released_eV": {"HSE06": 1.46, "DD-r²SCAN": 2.04, "HISS": 1.99, "r²SCAN": 0.82}, "barrier_rests_on_an_extended_curve_in": "HSE06, DD-r²SCAN, HISS and r²SCAN", "barrier_on_the_curves_eV": {"HSE06": 0.07}, "Marcus's_barrier_eV": {"HSE06": 0.05, "DD-r²SCAN": 0.16, "HISS": 0.1, "r²SCAN": 0.02}, "emitted_light_eV": {"HSE06": 0.55, "DD-r²SCAN": 0.93, "HISS": 0.75, "r²SCAN": 0.41}, "its_width_at_0_K_eV": {"DD-r²SCAN": 0.45, "HISS": 0.49, "r²SCAN": 0.31}, "absorbed_light_that_frees_the_carrier_eV": {"DD-r²SCAN": 3.26, "HISS": 3.31, "r²SCAN": 1.63}, "doubts_on_the_cross_section": "A value over 8.5e-15 cm² passes what s-wave scattering allows at 300 K, so it only shows that the capture is very fast.", "direct_multiphonon_cross_section_at_300_K_cm²": {"HSE06": 6.6e-14, "DD-r²SCAN": 7e-16, "HISS": 1.2e-14, "r²SCAN": 1.7e-14}, "its_range_among_the_hybrids_in_decades": 2.0, "in_HSE06": {"coupling_eV_per_u½Å": 0.011, "coupling_taken_at": "Ti_In–v_In(-1)", "Sommerfeld_factor_at_300_K": 65.0, "coefficient_at_300_K_cm³_per_s": 3.4e-07, "cross_section_cm²": {"150 K": 7.8e-14, "450 K": 6.5e-14}, "its_activation_energy_near_300_K_eV": 0.0}}, "agreement_between_methods": {"the_level_lies": {"in the gap's upper half": "HSE06, DD-r²SCAN and HISS", "in the gap's lower half": "r²SCAN"}, "the_lower_barrier_on_the_curves_is": {"the electron's": "HSE06, DD-r²SCAN, HISS and r²SCAN"}, "the_electron's_capture_is": {"not inverted": "HSE06", "inverted": "DD-r²SCAN, HISS and r²SCAN"}, "the_hole's_capture_is": {"inverted": "HSE06, DD-r²SCAN, HISS and r²SCAN"}, "range_of_λ_among_the_hybrids_as_percent_of_its_mean": 22}, "atoms_in_HSE06": {"orbital_that_takes_the_carrier": "By Löwdin's projections at x = 0.5 and one k-point, which can make like atoms differ, it has 74% on O8 (mostly p), 7% on O12 (mostly p) and 5% on O11 (mostly p), and 3% on the half of the atoms that is furthest from the defect.", "bonds_and_near_distances_that_change_most_Å_from_-1_to_-2": ["In1–O8 2.303 → 2.124", "In2–O8 2.216 → 2.080", "In3–O8 2.164 → 2.037", "O8–O7 3.005 → 3.111", "O1–O8 4.005 → 4.110", "In2–O13 2.180 → 2.270", "O2–O8 4.883 → 4.969", "O12–In4 2.231 → 2.144", "O11–In5 2.203 → 2.134"], "shortest_distances_between_a_vacancy's_neighbours_Å": ["O–O 2.80 → 2.81 (2.83 in the perfect crystal)", "O–O 3.00 → 3.11 (2.83 in the perfect crystal)", "O–O 3.07 → 3.11 (2.83 in the perfect crystal)", "O–O 3.11 → 3.13 (2.83 in the perfect crystal)", "O–O 3.17 → 3.18 (2.83 in the perfect crystal)", "O–O 3.26 → 3.28 (2.83 in the perfect crystal)"], "columns": "atom | place at x = 0, in Å from the defect's middle | move to x = 1, in Å | moments at x = 0 and 1, in μB | Bader charges likewise", "nearest_atoms": ["Ti1 | 1.11 -0.01 -1.22 | 0.01 0.00 -0.01 | 0.00 0.00 | 2.40 2.39", "O1 | 0.69 1.31 -0.08 | 0.02 0.00 -0.01 | 0.00 0.00 | -1.21 -1.21", "O2 | 0.16 -1.42 -0.34 | 0.01 -0.01 -0.01 | 0.00 0.00 | -1.26 -1.26", "O3 | 2.64 -0.80 -0.30 | 0.01 -0.01 0.00 | 0.00 0.00 | -1.30 -1.31", "O4 | 2.55 0.88 -2.40 | 0.00 -0.01 -0.01 | 0.00 0.00 | -1.32 -1.32", "O5 | 0.39 -1.24 -2.88 | 0.00 -0.01 -0.01 | 0.00 0.00 | -1.33 -1.33", "O6 | -0.11 1.35 -2.50 | 0.00 0.00 -0.01 | 0.00 0.00 | -1.32 -1.32", "O7 | -2.56 1.16 -0.31 | 0.01 -0.01 -0.04 | 0.02 0.00 | -1.27 -1.28", "O8 | -2.24 1.62 2.64 | -0.04 0.01 0.07 | 0.84 0.00 | -0.76 -1.29", "O9 | 0.34 -1.12 2.82 | 0.01 -0.02 -0.01 | 0.00 0.00 | -1.29 -1.29", "O10 | -2.69 -1.45 2.37 | -0.03 -0.01 0.03 | 0.00 0.00 | -1.28 -1.29", "In1 | -3.34 -0.07 3.75 | 0.06 0.12 -0.03 | 0.01 0.00 | 1.98 1.97", "In2 | -3.71 2.23 1.10 | 0.11 -0.06 0.10 | 0.01 0.00 | 1.98 1.98", "In3 | -1.06 2.60 4.17 | -0.07 -0.04 -0.06 | 0.01 0.00 | 1.97 1.96", "O11 | -4.83 1.00 2.63 | -0.09 -0.04 0.00 | 0.04 0.00 | -1.30 -1.32", "O12 | -2.56 1.36 5.26 | 0.03 0.00 0.17 | 0.05 0.00 | -1.29 -1.32", "O13 | -5.32 1.42 -0.13 | 0.03 0.01 0.01 | 0.00 0.00 | -1.32 -1.32", "In4 | -1.12 0.01 6.29 | 0.01 0.01 0.02 | 0.00 0.00 | 1.97 1.97", "In5 | -6.19 0.00 1.22 | -0.01 0.01 -0.01 | 0.00 0.00 | 1.97 1.97"]}, "curves_in_HSE06": {"columns": "x | Q in u½Å | the cell's energy in eV above its own minimum, of Ti_In–v_In(-1) | of Ti_In–v_In(-2). Brackets mark a point that the curve leaves out, as one charge's electrons are changing their state there or before it, and a dash one that wasn't obtained.", "points": ["-1.92 | -5.54 | 2.587 | (5.816)", "-1.38 | -4.00 | 1.388 | 4.294", "-0.89 | -2.58 | 0.591 | 2.944", "-0.43 | -1.23 | 0.137 | 1.784", "0.00 | 0.00 | 0.000 | 0.924", "0.25 | 0.72 | 0.049 | 0.534", "0.50 | 1.45 | 0.193 | 0.244", "0.75 | 2.17 | 0.425 | 0.063", "1.00 | 2.89 | (0.690) | 0.000", "1.38 | 3.98 | (0.924) | 0.152", "1.74 | 5.03 | – | 0.616", "2.10 | 6.07 | – | 1.418", "2.46 | 7.12 | – | 2.621"]}, "host_crystal": {"primitive_cell_Å": ["5.0785 5.0785 5.0785", "5.0785 -5.0785 -5.0785", "-5.0785 5.0785 -5.0785"], "supercell_matrix": [[-1, 1, 0], [-1, -1, -2], [-1, -2, -1]], "nearest_image_Å": 14.4, "means_over_directions_in_r²SCAN": {"optical_permittivity": 4.31, "static_permittivity": 10.5, "mean_longitudinal_optical_phonon_meV": 70}, "masses_of_one_band_and_valley_in_HSE06": {"electron": {"density_of_states": 0.22, "harmonic_mean": 0.22}, "hole": {"density_of_states": 5.0, "harmonic_mean": 4.4}}}, "notes_on_the_results": {"notes_with_values_in_HSE06_unless_they_name_another_method": ["This Ti_In–v_In(-1) lies 0.03 eV above the lowest that was found at that charge. The level between the two charges' lowest states is at 1.49 eV from the valence band's edge.", "Ti_In–v_In(-1) is never the lowest charge (a negative U), by at least 0.26 eV: +1 and -2 are equal at 1.76 eV from the valence band's edge, though their lowest states and its own aren't all on one kind of site.", "In HSE06 the carrier changes its orbital on the defect between the minima. The curves keep to one orbital, so barriers beyond that change are less sure."]}, "run_times": ["HSE06 relaxation and search for lower electronic states in our DFT code, 3 runs (159 atoms): 31 to 46 s each on one H100.", "HSE06 in our DFT code: both charges' relaxations, the points of both curves, and the searches for lower electronic states (159 atoms): 254 s on one H100.", "HSE06 relaxation of the perfect supercell, and band edges in the primitive cell, in our DFT code (160 atoms): 18 s on one H200.", "HSE06 electron–phonon couplings with the band edges in our DFT code (159 atoms): 261 s on one H100.", "DD-r²SCAN in our DFT code: both charges' relaxations, the points of both curves, and the searches for lower electronic states (159 atoms): 358 s on one H100.", "DD-r²SCAN relaxation of the perfect supercell, and band edges in the primitive cell, in our DFT code (160 atoms): 17 s on one H100.", "HISS in our DFT code: both charges' relaxations, the points of both curves, and the searches for lower electronic states (159 atoms): 372 s on one H100.", "HISS relaxation of the perfect supercell, and band edges in the primitive cell, in our DFT code (160 atoms): 38 s on one H200.", "r²SCAN in our DFT code: both charges' relaxations, the points of both curves, and the searches for lower electronic states (159 atoms): 1,127 s on 32 vCPUs (AMD EPYC 9755).", "r²SCAN relaxation of the perfect supercell, and band edges in the primitive cell, in our DFT code (160 atoms): 28 s on 32 vCPUs (AMD EPYC)."]}